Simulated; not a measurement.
{"formula": "C16H23N3O5", "space_group": "P1", "property": "spin–orbit splittings at the band edges", "method": {"name": "r²SCAN with spin–orbit coupling", "program": "dft", "known_error": "In our tests on 11 semiconductors with no atom heavier than tellurium, r²SCAN's split-off energies were typically 5% under the measured ones (in Carrier and Wei, arXiv:cond-mat/0403409), while its gaps are usually too narrow, and its spin splittings have had only one test against measurement (Sakano et al., arXiv:1205.3005)."}, "notes": ["The bands, and so the gap, were made self-consistent with spin–orbit coupling, with no atom moved.", "Coordinates of k are in the reciprocal axes of the conventional cell.", "The remaining notes are on the crystal's structure and ground state.", "In a crystal of molecules, the gap in r²SCAN+rVV10 was typically 35 to 45% narrower than by G₀W₀ in our tests."], "structure": {"cell": {"a": 5.285, "b": 5.594, "c": 14.055, "alpha": 80.27, "beta": 83.21, "gamma": 76.45}, "sites": [["C", "1a", 0, 0, 0], ["C", "1a", 0.007, 0.8815, 0.6069], ["C", "1a", 0.1087, 0.1661, 0.0522], ["C", "1a", 0.1461, 0.0897, 0.7227], ["C", "1a", 0.2122, 0.6768, 0.629], ["C", "1a", 0.2197, 0.8561, 0.1953], ["C", "1a", 0.2803, 0.3101, 0.9819], ["C", "1a", 0.3469, 0.8823, 0.7454], ["C", "1a", 0.3586, 0.3128, 0.32], ["C", "1a", 0.3804, 0.6752, 0.6978], ["C", "1a", 0.393, 0.5673, 0.3344], ["C", "1a", 0.6299, 0.5283, 0.3923], ["C", "1a", 0.7063, 0.6931, 0.8394], ["C", "1a", 0.8155, 0.882, 0.541], ["C", "1a", 0.8949, 0.3415, 0.1045], ["C", "1a", 0.9798, 0.089, 0.6539], ["H", "1a", 0.1266, 0.2492, 0.7594], ["H", "1a", 0.1061, 0.2324, 0.4242], ["H", "1a", 0.1594, 0.8657, 0.969], ["H", "1a", 0.1643, 0.4348, 0.9268], ["H", "1a", 0.2036, 0.3372, 0.272], ["H", "1a", 0.236, 0.5162, 0.5924], ["H", "1a", 0.2179, 0.6565, 0.3759], ["H", "1a", 0.3666, 0.4206, 0.0207], ["H", "1a", 0.4351, 0.1827, 0.9456], ["H", "1a", 0.5354, 0.5136, 0.7145], ["H", "1a", 0.4898, 0.8792, 0.4322], ["H", "1a", 0.5409, 0.208, 0.2884], ["H", "1a", 0.6054, 0.7714, 0.2225], ["H", "1a", 0.6322, 0.5252, 0.8664], ["H", "1a", 0.6532, 0.0437, 0.5327], ["H", "1a", 0.7963, 0.7434, 0.8966], ["H", "1a", 0.766, 0.241, 0.1528], ["H", "1a", 0.7786, 0.4726, 0.051], ["H", "1a", 0.8502, 0.661, 0.7777], ["H", "1a", 0.8268, 0.2518, 0.6348], ["H", "1a", 0.8675, 0.9034, 0.0484], ["H", "1a", 0.8929, 0.1146, 0.9404], ["H", "1a", 0.9778, 0.449, 0.1458], ["O", "1a", -0.0037, 0.8288, 0.2177], ["O", "1a", 0.2965, 0.0132, 0.1195], ["O", "1a", 0.2964, 0.1778, 0.4114], ["O", "1a", 0.4992, 0.8996, 0.8139], ["O", "1a", 0.7979, 0.3341, 0.3948], ["N", "1a", 0.4289, 0.7291, 0.2436], ["N", "1a", 0.6339, 0.7169, 0.4397], ["N", "1a", 0.8337, 0.6969, 0.4955]], "relaxed_in": "r²SCAN+rVV10", "starting_structure": "a measured one from the Crystallography Open Database"}, "values": {"r²SCAN_gap_without_the_coupling_eV": 2.87, "r²SCAN_gap_with_the_coupling_eV": 2.87, "valence_top_at": "near k = (0, 0, 0.42)", "conduction_bottom_at": "near k = (0.5, 0, 0.13)", "valence_spin_splitting_meV": 0, "valence_spin_splitting_coefficient_α_eV_Å": "under 0.05", "conduction_spin_splitting_meV": 0, "conduction_spin_splitting_coefficient_α_eV_Å": "under 0.05"}, "ground_state": {"method": "r²SCAN+rVV10", "program": "dft", "energy_above_hull_meV_per_atom": 186, "magnetic_order": "none"}, "notes_on_the_results": {"notes": ["Without the coupling, neither edge is a threefold level that lies clear of the other bands, so no split-off energy is given.", "Spins at the valence edge: the band's two branches lie within 1 meV of each other. Near the zone-boundary point k = (0, 0, 0.5) they have no splitting that is linear in k, or one with a coefficient under 0.05 eV Å.", "Spins at the conduction edge: the band's two branches lie within 1 meV of each other. Near the zone-boundary point k = (0.5, 0, 0) they have no splitting that is linear in k, or one with a coefficient under 0.05 eV Å."]}, "run_times": {"this_property": ["r²SCAN single point, 2 runs (47 atoms): 11 s (24 k-points) and 42 s (120 k-points) on 16 vCPUs (Intel Xeon).", "r²SCAN single point with band energies, 2 runs (47 atoms, 24 k-points): 21 s (bands at 29 k-points) and 35 s (bands at 103 k-points) on 16 vCPUs (Intel Xeon).", "r²SCAN+SOC single point with band energies (47 atoms, 24 k-points, with a search for the band edges over many further k-points): 67 s on 16 vCPUs (AMD EPYC).", "Together these used 47 vCPU-minutes."]}}